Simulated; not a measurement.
{"formula": "Na4NiPd3O8", "space_group": "C2/m", "property": "orbital make-up of the electronic states", "method": {"name": "r²SCAN+U (U = 2.4 eV on Ni), with Löwdin's projections of the states", "program": "our DFT code", "known_error": "In our tests on eleven compounds of Cr to Ni, VASP's U, which acts on other orbitals than our DFT code's, gave the d states 1 to 9 points more of the valence edge, in one made the lowest empty state another band's, and moved the d states' centre up by up to 0.4 eV and the anion's p down by up to 0.6 in the five where those were compared, while another choice of orbitals often changes a share by 10 to 60% of itself."}, "notes": ["Our DFT code projects the states on free atoms' orbitals, made orthogonal by Löwdin's method, and our own script averages over energy, so counts and shares are approximate.", "A shell's centre is the mean energy of the middle 80% of its filled states, over all its element's atoms, and its marks are the means around their 10% and 90% points. Its count includes its share of the bonds, so a formally empty shell has one too.", "What a shell has below the lowest energy that is counted, as in the 2s bands of N, O and F, is left out, so its count can be short.", "Energies are from the valence-band top, and states are counted down to −12 eV. A shell may have gaps between its marks, so its centre is a mean and needn't be a level. Weight in a distant band can pull a mark far out, and the centre too.", "The U lowers the filled states of the shell that it acts on and raises the empty ones, so these figures depend on its size.", "The shares of the highest filled and the lowest empty state are means over any states that are degenerate with them. Those within 0.3 eV can differ, since a flatter band nearby can outweigh that state.", "The rest of the states lies in shells that aren't named, such as most elements' outer s, or in no orbital, as between the atoms. Most metals' empty p shells aren't projected on, so their neighbours' counts and shares take in part of that weight.", "The remaining notes are on the crystal's structure and ground state.", "In our tests on oxides of divalent Mn or Ni, the gap in r²SCAN with a U was mostly too narrow, by up to 1.8 eV.", "r²SCAN+U can choose the wrong magnetic order, or give one to a crystal that really has none."], "caution": "The crystal's structure or ground state is in some doubt; see the notes after the results.", "structure": {"cell": {"a": 11.444, "b": 6.04, "c": 6.17, "beta": 122.58}, "sites": [["Na", "2a", 0, 0, 0], ["Na", "2b", 0, 0.5, 0], ["Na", "4f", 0.25, 0.25, 0.5], ["Ni", "2c", 0, 0, 0.5], ["Pd", "2d", 0, 0.5, 0.5], ["Pd", "4e", 0.25, 0.25, 0], ["O", "4i", 0.2239, 0, 0.1871], ["O", "4i", 0.2411, 0, 0.7701], ["O", "8j", 0.0381, 0.255, 0.7524]], "relaxed_in": "r²SCAN+U (U = 2.4 eV on Ni)", "starting_structure": "a calculated one from the Alexandria database"}, "values": {"filled_shells": {"Ni 3d": {"electrons_per_atom": 8.2, "centre_eV": -3.98, "lower_mark_eV": -6.3, "upper_mark_eV": -2.2}, "Pd 4d": {"electrons_per_atom": 8.1, "centre_eV": -3.93, "lower_mark_eV": -6.8, "upper_mark_eV": -1.0}, "O 2p": {"electrons_per_atom": 5.0, "centre_eV": -4.01, "lower_mark_eV": -6.6, "upper_mark_eV": -1.6}}, "shares_within_0.3_eV_of_the_valence_band_top_percent": {"Pd 4d": 53, "O 2p": 39, "the rest": 7}, "shares_within_0.3_eV_of_the_conduction_band_bottom_percent": {"Pd 4d": 46, "O 2p": 38, "the rest": 16}, "shares_of_the_highest_filled_state_percent": {"Pd 4d": 49, "O 2p": 44, "Ni 3d": 1, "the rest": 6}, "shares_of_the_lowest_empty_state_percent": {"Pd 4d": 45, "O 2p": 33, "the rest": 23}}, "ground_state": {"method": "r²SCAN+U", "program": "our DFT code", "energy_above_hull_meV_per_atom": 51, "magnetic_order": "antiferromagnetic"}, "notes_on_the_results": {"notes": ["The remaining notes are on the crystal's structure and ground state.", "The electrons with a U may settle in several states, and this is the lowest that a search found in this cell."]}, "run_times": {"this_property": ["Our DFT code, r²SCAN+U single point with density of states (32 atoms, 100 k-points, 567-point k-mesh for the density of states, spin-polarised): 5.5 min on 16 vCPUs (Intel Xeon)."]}}